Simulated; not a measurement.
{"material": "amorphous Hf₆₄Si₂₂Zr₁₄ oxide", "family": "optical oxide films and glasses", "design": {"base": "Hf", "second": "Zr", "second_percent": 14, "third": "Si", "third_percent": 22, "fourth": null, "fourth_percent": 0}, "nominal_atomic_percent": {"Hf": 21.33, "O": 66.67, "Si": 7.33, "Zr": 4.67}, "method": "One cell of this glass, which learned potentials quenched from the melt and DFT then relaxed. One cell's values scatter about the glass's. Springs kept the hot anions from pairing. So fast a quench leaves more disorder than a real glass has, and the composition may really crystallise or unmix. VASP then calculated the cells in r²SCAN+rVV10 at one k-point, without spin. A cell counts as relaxed if no force is over 0.15 eV/Å. A learned potential proposes how the ions follow a strain or a field, and directions in which it slides are pinned. That can leave one cell's modulus a fifth too high. The moduli are Voigt's averages, an upper bound. Neighbours are counted within 1.32 times the cation's usual distance to its three nearest anions, and their means are over the cations. The mean bond length averages each kind of bond's median. The formation energy is from the elements' crystals and molecules, whose runs had their own cutoff and k-meshes, with no correction. The electrons' responses are plain r²SCAN's. The spectrum is of independent electrons on a finer mesh, with the empty bands raised by HSE06's shift. Tauc's line is fitted where α is 30,000 to 200,000 per cm, and no gap is given where it ends well below the cells' lowest transitions. The index is at 633 nm, from ε∞ in a finite field, with that spectrum's dispersion.", "check_against_measurements": {"summary": "Against measurements on dense films and bulk glasses of oxides and oxynitrides, this method's mean error, and its root-mean-square error in a change, were: density 1% low and 5% (45 cases); Young's modulus 18% low and 21% (29 cases); index 1% high and 3% (34 cases); dielectric constant κ 3% low and 37% (76 cases); Tauc gap 13% low and 23% (31 cases, and 1 with no value). Over amorphous materials of all sorts, they were 1% high and 2% for 50 bond lengths, and 1% high and 13% for 53 coordination numbers. No formation energy or thermal conductivity was compared.", "properties": {"density": {"bar": "met", "least_change_taken_as_resolved": "12%"}, "Young's modulus": {"bar": "missed, with an error in a change of 21% (23% among films), against a bar of 11% and 64% for predicting no change", "least_change_taken_as_resolved": "26%"}, "refractive index": {"bar": "missed, with an error in a change of 4.1% among films, against a bar of 3.5% and 19% for predicting no change", "least_change_taken_as_resolved": "7%"}, "dielectric constant κ": {"bar": "missed, with an error in a change of 37% (45% among films), against a bar of 15% and 90% for predicting no change", "least_change_taken_as_resolved": "57%"}, "Tauc gap": {"bar": "missed, with an error in a change of 23%, against a bar of 9% and 39% for predicting no change", "least_change_taken_as_resolved": "26%"}, "mean bond length": {"bar": "missed, with an error in a change of 2.7% among films, against a bar of 2% and 22% for predicting no change", "least_change_taken_as_resolved": "4%"}, "mean coordination number": {"bar": "missed, with an error in a change of 13% (15% among films), against a bar of 10% and 69% for predicting no change", "least_change_taken_as_resolved": "17%"}}}, "atoms_in_the_cell": {"Hf": 21, "O": 66, "Si": 7, "Zr": 5}, "density_g_per_cm3": 7.179, "mean_coordination": 5.697, "mean_bond_length_angstrom": 2.026, "formation_energy_ev_per_atom": -3.542, "failures": ["It gave no elastic constants. They came out unstable, which this method's noise can cause."], "structure_from_the_learned_potential": {"cubic_cell_side_angstrom": 10.823, "positions_angstrom": {"Hf": [[3.571, 3.044, 7.148], [0.715, 3.852, 4.36], [5.68, 5.305, 8.666], [7.765, 7.96, 8.751], [1.223, 0.76, 7.694], [0.143, 8.699, 8.595], [0.826, 9.384, 3.821], [1.909, 8.233, 0.959], [8.359, 9.536, 0.548], [10.382, 6.636, 5.787], [3.067, 0.865, 2.399], [6.038, 10.312, 3.311], [6.222, 0.236, 8.052], [3.779, 2.301, 10.378], [5.312, 9.854, 10.807], [3.375, 6.093, 5.737], [9.489, 6.998, 2.862], [8.802, 10.277, 5.801], [9.186, 1.46, 2.942], [0.57, 0.489, 0.359], [3.68, 3.76, 3.37]], "O": [[1.925, 6.379, 0.492], [7.264, 9.394, 4.685], [0.132, 8.181, 2.165], [1.733, 4.341, 2.544], [10.604, 4.645, 6.115], [2.577, 0.913, 0.372], [10.147, 2.558, 4.2], [8.294, 6.527, 4.539], [1.501, 6.842, 5.852], [1.938, 9.704, 8.043], [4.803, 7.408, 1.686], [8.082, 6.006, 9.253], [8.566, 3.085, 2.044], [4.958, 10.285, 6.275], [9.372, 8.549, 9.885], [4.452, 10.311, 1.834], [6.263, 7.048, 7.731], [8.054, 8.138, 1.977], [7.149, 3.953, 8.09], [6.35, 5.393, 2.963], [2.371, 2.255, 3.7], [2.553, 4.18, 5.349], [2.735, 1.84, 8.642], [4.938, 3.126, 4.747], [1.668, 4.357, 7.983], [2.126, 3.685, 0.005], [10.574, 4.516, 0.759], [3.479, 8.894, 10.593], [4.431, 4.909, 6.979], [6.669, 8.139, 10.588], [6.815, 10.466, 1.464], [5.088, 9.49, 8.693], [10.042, 10.723, 4.195], [7.342, 1.162, 3.913], [10.373, 10.165, 7.127], [0.445, 2.372, 6.798], [4.133, 3.876, 9.146], [3.944, 7.833, 6.608], [3.99, 6.512, 9.175], [2.579, 8.202, 2.915], [7.43, 4.185, 5.159], [4.105, 2.612, 1.715], [0.192, 0.977, 9.345], [10.656, 5.614, 3.821], [7.375, 10.325, 9.632], [0.788, 9.374, 10.542], [3.717, 6.038, 3.727], [5.379, 2.028, 7.21], [2.365, 9.98, 4.978], [7.426, 9.285, 7.184], [5.88, 5.249, 10.681], [9.551, 0.164, 1.288], [4.429, 0.549, 4.08], [2.913, 1.237, 6.268], [7.724, 0.952, 6.635], [8.329, 3.707, 10.447], [9.89, 4.096, 8.497], [5.798, 6.384, 5.278], [0.46, 2.198, 1.55], [1.411, 10.5, 2.245], [4.96, 8.561, 4.013], [5.209, 0.933, 9.925], [8.548, 5.695, 1.487], [10.133, 8.252, 4.614], [1.505, 7.218, 8.786], [9.649, 7.51, 7.474]], "Si": [[8.991, 4.2, 0.999], [4.058, 7.546, 3.091], [1.048, 3.683, 1.22], [0.229, 3.825, 7.436], [3.646, 0.048, 5.454], [6.957, 5.58, 4.457], [8.392, 4.427, 9.006]], "Zr": [[6.54, 6.456, 1.183], [6.641, 2.466, 5.542], [2.389, 5.449, 9.625], [3.392, 8.38, 8.536], [5.908, 8.282, 6.016]]}}, "structure_relaxed_by_dft": {"cubic_cell_side_angstrom": 10.807, "positions_angstrom": {"Hf": [[3.527, 3.028, 7.131], [0.674, 3.778, 4.431], [5.622, 5.239, 8.63], [7.932, 7.731, 8.666], [1.238, 0.749, 7.599], [0.198, 8.763, 8.577], [0.801, 9.348, 3.81], [1.912, 8.253, 0.972], [8.306, 9.574, 0.474], [10.439, 6.633, 5.764], [3.004, 0.863, 2.419], [6.0, 10.294, 3.322], [6.249, 0.273, 8.094], [3.7, 2.306, 10.382], [5.292, 9.881, 10.797], [3.433, 6.098, 5.701], [9.444, 6.992, 2.884], [8.787, 10.222, 5.793], [9.137, 1.439, 2.945], [0.524, 0.502, 0.329], [3.616, 3.762, 3.384]], "O": [[1.939, 6.388, 0.527], [7.251, 9.37, 4.691], [0.137, 8.135, 2.191], [1.662, 4.324, 2.595], [10.532, 4.66, 6.177], [2.508, 0.923, 0.39], [10.039, 2.537, 4.251], [8.219, 6.562, 4.554], [1.551, 6.891, 5.791], [1.996, 9.73, 8.039], [4.799, 7.447, 1.637], [8.468, 5.888, 9.165], [8.52, 3.09, 2.089], [4.986, 10.236, 6.227], [9.347, 8.708, 9.766], [4.402, 10.32, 1.841], [6.333, 6.943, 7.727], [8.046, 8.124, 1.922], [7.132, 3.938, 8.092], [6.326, 5.458, 2.935], [2.299, 2.242, 3.748], [2.543, 4.214, 5.345], [2.672, 1.875, 8.631], [4.893, 3.13, 4.747], [1.62, 4.391, 8.022], [2.091, 3.702, 0.041], [10.517, 4.493, 0.744], [3.476, 8.911, 10.575], [4.386, 4.886, 6.977], [6.755, 8.18, 10.476], [6.764, 10.41, 1.489], [5.125, 9.491, 8.675], [10.003, 10.695, 4.166], [7.282, 1.148, 3.895], [10.434, 10.171, 7.042], [0.657, 2.437, 6.622], [4.093, 3.887, 9.168], [3.983, 7.812, 6.631], [4.001, 6.508, 9.185], [2.586, 8.205, 2.917], [7.371, 4.181, 5.133], [4.03, 2.615, 1.738], [0.188, 0.914, 9.259], [10.591, 5.584, 3.862], [7.332, 10.569, 9.711], [0.783, 9.368, 10.543], [3.71, 6.019, 3.67], [5.36, 2.04, 7.218], [2.35, 9.979, 4.955], [7.495, 9.212, 7.221], [6.031, 5.335, 10.586], [9.51, 0.177, 1.275], [4.406, 0.568, 4.072], [2.962, 1.197, 6.286], [7.702, 0.92, 6.615], [8.276, 3.631, 10.459], [9.844, 3.669, 8.465], [5.721, 6.351, 5.287], [0.427, 2.186, 1.577], [1.369, 10.455, 2.219], [4.964, 8.524, 4.009], [5.095, 0.935, 9.921], [8.526, 5.69, 1.489], [10.074, 8.246, 4.612], [1.524, 7.25, 8.786], [9.727, 7.535, 7.447]], "Si": [[8.933, 4.181, 1.013], [4.062, 7.535, 3.059], [1.002, 3.681, 1.251], [0.24, 3.778, 7.43], [3.661, 0.016, 5.44], [6.905, 5.585, 4.446], [8.433, 4.275, 8.989]], "Zr": [[6.576, 6.548, 1.169], [6.601, 2.448, 5.53], [2.375, 5.47, 9.637], [3.432, 8.379, 8.542], [5.945, 8.267, 6.038]]}}, "run_times": ["melt and quench on the learned potential PET-MAD-S 1.6 (with VASP's single points, to correct its pressure), 6 runs (99 to 102 atoms): 3,001 to 7,332 s each on 4 vCPUs (AMD EPYC, Intel Xeon).", "r²SCAN+rVV10 relaxation in VASP, 6 runs (99 to 102 atoms): 264 to 947 s each on 16 vCPUs (AMD EPYC, Intel Xeon).", "r²SCAN response to a field in VASP, 4 runs (99 to 102 atoms): 1,048 to 2,249 s each on 16 vCPUs (AMD EPYC, Intel Xeon).", "r²SCAN+rVV10 force constants in VASP, 4 runs (99 to 102 atoms): 539 to 825 s each on 16 vCPUs (AMD EPYC, Intel Xeon).", "r²SCAN+rVV10 elastic constants in VASP, 5 runs (99 to 102 atoms): 759 to 1,982 s each on 16 vCPUs (AMD EPYC, Intel Xeon).", "HSE06 levels in VASP, 4 runs (99 to 102 atoms): 199 to 302 s each on 16 vCPUs (AMD EPYC, Intel Xeon).", "r²SCAN optical spectrum in VASP, 4 runs (99 to 102 atoms): 455 to 639 s each on 16 vCPUs (AMD EPYC, Intel Xeon).", "r²SCAN+rVV10 elastic constants in VASP, with no result: 969 s on 16 vCPUs (AMD EPYC)."]}